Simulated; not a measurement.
{"formula": "SrCaGeS4", "space_group": "P2_1/m", "property": "infrared spectrum", "method": {"name": "r²SCAN, from the harmonic vibrations at Γ and the Born charges", "program": "dft", "known_error": "In our tests of r²SCAN on 200 measured infrared and Raman lines of 41 crystals, half of the frequencies were within 1.6% and nine in ten within 7%, soft ones worst, but no intensity was compared with a measurement."}, "notes": ["By symmetry, the optical modes are 13Ag + 8Bg, seen in Raman spectra alone; and 7Au + 11Bu, seen in infrared spectra alone.", "Only a few kinds of bond are examined in naming a mode's motion, so it may also stretch others.", "The lines are at their harmonic, transverse frequencies, and a negative one is imaginary. Stability away from Γ wasn't calculated. Intensities are areas, averaged over directions and for a mole of the formula as it's written. A relative one has the largest as 100, and is null where symmetry forbids the line. Brackets give the direction of the field that is absorbed. Only the main shares of the kinetic energy are given.", "The remaining notes are on the crystal's structure and ground state.", "The gap in r²SCAN is typically 20 to 30% too narrow, by our tests."], "caution": "Some of these results are doubtful; see the notes after them.", "structure": {"cell": {"a": 6.623, "b": 6.696, "c": 8.032, "beta": 107.45}, "sites": [["Sr", "2e", 0.2447, 0.25, 0.4373], ["Ca", "2e", 0.2737, 0.25, 0.9451], ["Ge", "2e", 0.7328, 0.25, 0.8132], ["S", "2e", 0.9242, 0.25, 0.6311], ["S", "2e", 0.9263, 0.25, 0.0863], ["S", "4f", 0.4924, 0.0026, 0.2426]], "relaxed_in": "r²SCAN", "starting_structure": "a calculated one from the Alexandria database"}, "values": {"infrared_active_lines": 18, "strongest_line_cm-1": null, "as_calculated_for_the_unstable_structure": {"strongest_line_cm-1": 428, "its_intensity_km_per_mol": 310, "total_intensity_km_per_mol": 2384, "highest_polar_longitudinal_frequency_cm-1": 458, "lines": [{"frequency_cm-1": -72, "symmetry": "Au (∥ b)", "relative_intensity": 58, "raman_active": false, "kinetic_energy": "S 72%, Ca 20%"}, {"frequency_cm-1": -18, "symmetry": "Bg", "relative_intensity": null, "raman_active": true, "kinetic_energy": "S 40%, Sr 37%, Ca 22%"}, {"frequency_cm-1": 27, "symmetry": "Au (∥ b)", "relative_intensity": 5, "raman_active": false, "kinetic_energy": "Sr 45%, S 38%"}, {"frequency_cm-1": 77, "symmetry": "Bg", "relative_intensity": null, "raman_active": true, "kinetic_energy": "Ca 38%, Sr 33%, S 18%"}, {"frequency_cm-1": 79, "symmetry": "Ag", "relative_intensity": null, "raman_active": true, "kinetic_energy": "Sr 69%, Ge 17%"}, {"frequency_cm-1": 85, "symmetry": "Bg", "relative_intensity": null, "raman_active": true, "kinetic_energy": "S 61%, Ge 32%", "motion": "shifts GeS₄ groups"}, {"frequency_cm-1": 97, "symmetry": "Bu (⊥ b)", "relative_intensity": 15, "raman_active": false, "kinetic_energy": "Sr 66%"}, {"frequency_cm-1": 98, "symmetry": "Ag", "relative_intensity": null, "raman_active": true, "kinetic_energy": "Ge 39%, S 37%, Ca 20%", "motion": "shifts GeS₄ groups"}, {"frequency_cm-1": 101, "symmetry": "Ag", "relative_intensity": null, "raman_active": true, "kinetic_energy": "Sr 67%, S 16%"}, {"frequency_cm-1": 105, "symmetry": "Au (∥ b)", "relative_intensity": 2, "raman_active": false, "kinetic_energy": "S 58%, Ca 29%"}, {"frequency_cm-1": 105, "symmetry": "Bg", "relative_intensity": null, "raman_active": true, "kinetic_energy": "S 60%, Sr 23%"}, {"frequency_cm-1": 126, "symmetry": "Ag", "relative_intensity": null, "raman_active": true, "kinetic_energy": "S 57%, Ca 23%, Sr 18%"}, {"frequency_cm-1": 131, "symmetry": "Bu (⊥ b)", "relative_intensity": 24, "raman_active": false, "kinetic_energy": "S 64%, Sr 31%", "motion": "turns GeS₄ groups"}, {"frequency_cm-1": 134, "symmetry": "Ag", "relative_intensity": null, "raman_active": true, "kinetic_energy": "Ge 38%, S 30%, Sr 29%", "motion": "shifts GeS₄ groups"}, {"frequency_cm-1": 142, "symmetry": "Au (∥ b)", "relative_intensity": 7, "raman_active": false, "kinetic_energy": "S 42%, Ge 33%, Ca 18%"}, {"frequency_cm-1": 149, "symmetry": "Bu (⊥ b)", "relative_intensity": 61, "raman_active": false, "kinetic_energy": "S 46%, Sr 30%, Ge 16%"}, {"frequency_cm-1": 150, "symmetry": "Bg", "relative_intensity": null, "raman_active": true, "kinetic_energy": "S 80%, Ca 18%", "motion": "turns GeS₄ groups"}, {"frequency_cm-1": 160, "symmetry": "Au (∥ b)", "relative_intensity": 0, "raman_active": false, "kinetic_energy": "S 98%", "motion": "bends GeS₄ groups"}, {"frequency_cm-1": 168, "symmetry": "Bu (⊥ b)", "relative_intensity": 22, "raman_active": false, "kinetic_energy": "Ca 41%, Ge 27%, S 23%"}, {"frequency_cm-1": 171, "symmetry": "Ag", "relative_intensity": null, "raman_active": true, "kinetic_energy": "S 54%, Ca 36%"}, {"frequency_cm-1": 187, "symmetry": "Bu (⊥ b)", "relative_intensity": 36, "raman_active": false, "kinetic_energy": "Ca 57%, S 25%"}, {"frequency_cm-1": 187, "symmetry": "Au (∥ b)", "relative_intensity": 66, "raman_active": false, "kinetic_energy": "S 85%"}, {"frequency_cm-1": 194, "symmetry": "Bg", "relative_intensity": null, "raman_active": true, "kinetic_energy": "S 84%", "motion": "bends GeS₄ groups"}, {"frequency_cm-1": 195, "symmetry": "Ag", "relative_intensity": null, "raman_active": true, "kinetic_energy": "Ca 58%, S 32%"}, {"frequency_cm-1": 200, "symmetry": "Bg", "relative_intensity": null, "raman_active": true, "kinetic_energy": "S 92%", "motion": "bends GeS₄ groups"}, {"frequency_cm-1": 204, "symmetry": "Ag", "relative_intensity": null, "raman_active": true, "kinetic_energy": "S 68%, Ca 31%", "motion": "bends GeS₄ groups"}, {"frequency_cm-1": 205, "symmetry": "Bu (⊥ b)", "relative_intensity": 77, "raman_active": false, "kinetic_energy": "S 75%, Ca 17%", "motion": "bends GeS₄ groups"}, {"frequency_cm-1": 240, "symmetry": "Bu (⊥ b)", "relative_intensity": 44, "raman_active": false, "kinetic_energy": "S 69%, Ca 18%", "motion": "bends GeS₄ groups"}, {"frequency_cm-1": 248, "symmetry": "Ag", "relative_intensity": null, "raman_active": true, "kinetic_energy": "S 85%", "motion": "bends GeS₄ groups"}, {"frequency_cm-1": 263, "symmetry": "Ag", "relative_intensity": null, "raman_active": true, "kinetic_energy": "S 74%", "motion": "bends GeS₄ groups"}, {"frequency_cm-1": 271, "symmetry": "Bu (⊥ b)", "relative_intensity": 38, "raman_active": false, "kinetic_energy": "S 71%, Ca 18%", "motion": "bends GeS₄ groups"}, {"frequency_cm-1": 384, "symmetry": "Au (∥ b)", "relative_intensity": 83, "raman_active": false, "kinetic_energy": "S 68%, Ge 32%", "motion": "stretches Ge–S antisymmetrically"}, {"frequency_cm-1": 387, "symmetry": "Bu (⊥ b)", "relative_intensity": 61, "raman_active": false, "kinetic_energy": "S 90%", "motion": "stretches Ge–S"}, {"frequency_cm-1": 388, "symmetry": "Bg", "relative_intensity": null, "raman_active": true, "kinetic_energy": "S 66%, Ge 33%", "motion": "stretches Ge–S antisymmetrically"}, {"frequency_cm-1": 391, "symmetry": "Ag", "relative_intensity": null, "raman_active": true, "kinetic_energy": "S 100%", "motion": "stretches Ge–S symmetrically"}, {"frequency_cm-1": 405, "symmetry": "Bu (⊥ b)", "relative_intensity": 73, "raman_active": false, "kinetic_energy": "S 76%, Ge 24%", "motion": "stretches Ge–S"}, {"frequency_cm-1": 405, "symmetry": "Ag", "relative_intensity": null, "raman_active": true, "kinetic_energy": "S 69%, Ge 31%", "motion": "stretches Ge–S antisymmetrically"}, {"frequency_cm-1": 419, "symmetry": "Ag", "relative_intensity": null, "raman_active": true, "kinetic_energy": "S 65%, Ge 34%", "motion": "stretches Ge–S antisymmetrically"}, {"frequency_cm-1": 428, "symmetry": "Bu (⊥ b)", "relative_intensity": 100, "raman_active": false, "kinetic_energy": "S 68%, Ge 30%", "motion": "stretches Ge–S antisymmetrically"}]}}, "ground_state": {"method": "r²SCAN", "program": "dft", "energy_above_hull_meV_per_atom": 26, "magnetic_order": "none"}, "notes_on_the_results": {"notes": ["The second strongest line, at 384 cm⁻¹, is 83% as strong as the strongest, so a small error could make them change places. No line or strength counts as a value, since the structure is unstable.", "The Born charges, as means over directions and each element's atoms, are 2.75 for Sr, 2.36 for Ca, 2.58 for Ge and −1.92 for S. A line's dipole needn't follow from the mean Born charges, since their principal values run from −3.07 to −1.49 for S.", "An imaginary frequency means that in r²SCAN the crystal would distort along that vibration. Moving the atoms along the vibration at 72i cm⁻¹ would lower the space group to P2_1."]}, "run_times": {"this_property": ["r²SCAN DFPT Γ-point phonons, permittivity and Born charges with their ground state (14 atoms, 48 k-points, further k-points of its own for the field's response): 98 s on 16 vCPUs (Intel Xeon)."]}}